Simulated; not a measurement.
{"material": "amorphous Zn₆₀Sn₄₀ oxide", "family": "amorphous oxide semiconductors", "design": {"base": "Sn", "second": "Zn", "second_percent": 60, "third": null, "third_percent": 0, "fourth": null, "fourth_percent": 0}, "nominal_atomic_percent": {"O": 58.33, "Sn": 16.67, "Zn": 25.0}, "method": "One cell of this glass, which learned potentials quenched from the melt and DFT then relaxed. One cell's values scatter about the glass's. Springs kept the hot anions from pairing. So fast a quench leaves more disorder than a real glass has, and the composition may really crystallise or unmix. VASP then calculated the cells in r²SCAN+rVV10 at one k-point, without spin. A cell counts as relaxed if no force is over 0.15 eV/Å. A learned potential proposes how the ions follow a strain or a field, and directions in which it slides are pinned. That can leave one cell's modulus a fifth too high. The moduli are Voigt's averages, an upper bound. Neighbours are counted within 1.32 times the cation's usual distance to its three nearest anions, and their means are over the cations. The mean bond length averages each kind of bond's median. The formation energy is from the elements' crystals and molecules, whose runs had their own cutoff and k-meshes, with no correction. The electrons' responses are plain r²SCAN's. ε∞ is from our DFT code, by perturbation theory on a 3×3×3 mesh, with the cells as VASP had relaxed them. The ions' part of κ is VASP's, with Born charges from a finite field at one k-point. The spectrum is VASP's, of independent electrons on a 3×3×3 mesh, with the empty bands raised by HSE06's shift. Tauc's line is fitted where α is 30,000 to 200,000 per cm, and no gap is given where it ends well below the cells' lowest transitions. The index is at 633 nm, from our DFT code's ε∞, with that spectrum's dispersion.", "check_against_measurements": {"summary": "Against measurements on dense films and bulk glasses of oxides and oxynitrides, this method's mean error, and its root-mean-square error in a change, were: density 1% low and 5% (45 cases); Young's modulus 18% low and 21% (29 cases); index 1% high and 3% (34 cases); dielectric constant κ 3% low and 37% (76 cases); Tauc gap 13% low and 23% (31 cases, and 1 with no value). Over amorphous materials of all sorts, they were 1% high and 2% for 50 bond lengths, and 1% high and 13% for 53 coordination numbers. No formation energy or thermal conductivity was compared. Those cases had ε∞ from VASP's finite field at one k-point, so the index and κ with our DFT code's ε∞ haven't been compared with measurements.", "properties": {"density": {"bar": "met", "least_change_taken_as_resolved": "12%"}, "Young's modulus": {"bar": "missed, with an error in a change of 21% (23% among films), against a bar of 11% and 64% for predicting no change", "least_change_taken_as_resolved": "26%"}, "refractive index": {"bar": "missed, with an error in a change of 4.1% among films, against a bar of 3.5% and 19% for predicting no change", "least_change_taken_as_resolved": "7%"}, "dielectric constant κ": {"bar": "missed, with an error in a change of 37% (45% among films), against a bar of 15% and 90% for predicting no change", "least_change_taken_as_resolved": "57%"}, "mean bond length": {"bar": "missed, with an error in a change of 2.7% among films, against a bar of 2% and 22% for predicting no change", "least_change_taken_as_resolved": "4%"}, "mean coordination number": {"bar": "missed, with an error in a change of 13% (15% among films), against a bar of 10% and 69% for predicting no change", "least_change_taken_as_resolved": "17%"}}}, "atoms_in_the_cell": {"O": 59, "Sn": 17, "Zn": 25}, "density_g_per_cm3": 6.23, "youngs_modulus_gpa": 123.458, "mean_coordination": 5.071, "mean_bond_length_angstrom": 2.042, "formation_energy_ev_per_atom": -1.67, "static_dielectric_constant": 14.237, "refractive_index": 2.161, "bulk_modulus_gpa": 112.131, "shear_modulus_gpa": 46.889, "electronic_dielectric_constant": 4.352, "hse06_gap_between_levels_at_gamma_ev": 2.079, "failures": [], "structure_from_the_learned_potential": {"cubic_cell_side_angstrom": 10.719, "positions_angstrom": {"O": [[4.128, 0.881, 1.948], [8.895, 5.695, 2.788], [4.108, 1.576, 7.323], [1.198, 5.629, 2.182], [1.314, 9.748, 8.169], [5.824, 5.834, 3.612], [7.434, 1.52, 6.848], [7.584, 4.034, 0.605], [7.291, 9.372, 5.941], [2.73, 3.526, 3.275], [6.674, 0.963, 3.812], [1.598, 1.687, 9.358], [0.429, 5.884, 5.034], [6.794, 6.493, 1.18], [8.371, 6.398, 5.519], [10.711, 8.314, 2.967], [2.059, 8.643, 4.831], [9.407, 9.62, 8.196], [1.415, 1.793, 1.395], [7.812, 6.971, 8.467], [5.082, 8.979, 1.566], [4.04, 0.181, 4.471], [6.366, 9.992, 8.532], [10.201, 1.256, 7.255], [9.647, 0.7, 4.729], [7.787, 3.569, 4.055], [5.774, 5.274, 9.679], [4.719, 8.015, 9.556], [2.724, 7.742, 2.314], [7.855, 8.552, 3.092], [1.618, 3.508, 6.481], [9.121, 1.487, 9.644], [10.542, 3.118, 3.81], [8.282, 1.473, 1.723], [5.387, 6.991, 6.673], [10.443, 3.905, 0.799], [6.834, 4.572, 6.869], [10.656, 6.316, 7.659], [3.386, 4.748, 7.67], [1.504, 0.825, 5.287], [2.382, 7.353, 7.367], [4.037, 5.531, 1.193], [1.821, 8.056, 10.47], [4.869, 8.504, 4.218], [3.923, 9.432, 7.108], [1.717, 5.192, 9.913], [8.929, 4.464, 9.002], [9.396, 6.795, 0.016], [5.602, 3.372, 2.13], [1.73, 10.268, 2.605], [6.237, 0.884, 0.081], [3.878, 2.841, 10.192], [7.563, 9.096, 0.148], [9.503, 3.735, 6.375], [10.108, 9.074, 5.694], [4.804, 3.277, 4.947], [3.628, 10.349, 10.122], [3.035, 6.122, 4.969], [10.34, 9.997, 0.033]], "Sn": [[2.342, 6.374, 0.694], [0.203, 2.359, 5.667], [2.945, 8.818, 8.876], [1.439, 6.971, 3.71], [0.073, 0.392, 9.09], [7.174, 4.747, 2.482], [8.767, 10.62, 6.519], [2.907, 1.321, 0.234], [5.676, 9.715, 10.417], [1.029, 3.53, 2.23], [1.661, 5.547, 6.678], [8.779, 5.502, 7.246], [0.571, 10.01, 4.283], [3.749, 7.869, 5.84], [6.176, 1.454, 1.956], [3.632, 9.603, 2.876], [7.692, 5.704, 10.188]], "Zn": [[3.719, 1.961, 3.765], [9.044, 2.747, 0.407], [5.055, 4.006, 0.331], [6.498, 8.331, 7.595], [4.152, 4.775, 3.671], [5.117, 6.815, 0.25], [8.715, 2.605, 8.033], [2.479, 3.572, 9.076], [8.902, 8.418, 9.643], [5.98, 10.154, 4.702], [6.466, 5.897, 5.402], [8.485, 0.062, 0.375], [10.545, 5.251, 10.125], [5.232, 5.355, 7.859], [5.732, 0.827, 7.728], [3.106, 0.305, 6.293], [0.201, 8.297, 7.365], [6.167, 7.742, 2.767], [3.67, 3.206, 6.475], [8.973, 7.446, 1.942], [9.496, 4.855, 4.408], [0.856, 9.147, 1.22], [8.588, 8.14, 4.751], [8.612, 1.845, 3.577], [6.647, 2.958, 5.553]]}}, "structure_relaxed_by_dft": {"cubic_cell_side_angstrom": 10.7, "positions_angstrom": {"O": [[4.126, 0.883, 1.948], [8.886, 5.71, 2.785], [4.083, 1.591, 7.333], [1.185, 5.625, 2.186], [1.311, 9.739, 8.149], [5.817, 5.832, 3.602], [7.416, 1.506, 6.824], [7.594, 4.027, 0.615], [7.279, 9.341, 5.93], [2.719, 3.522, 3.26], [6.657, 0.993, 3.83], [1.583, 1.689, 9.343], [0.425, 5.891, 5.043], [6.794, 6.487, 1.181], [8.349, 6.38, 5.512], [10.688, 8.306, 2.963], [2.064, 8.639, 4.819], [9.386, 9.599, 8.177], [1.395, 1.776, 1.401], [7.796, 6.95, 8.451], [5.07, 8.961, 1.558], [4.037, 0.181, 4.474], [6.35, 9.977, 8.518], [10.178, 1.25, 7.236], [9.627, 0.686, 4.71], [7.784, 3.579, 4.049], [5.767, 5.257, 9.67], [4.703, 7.991, 9.536], [2.724, 7.732, 2.312], [7.84, 8.566, 3.088], [1.62, 3.499, 6.454], [9.093, 1.477, 9.623], [10.517, 3.107, 3.799], [8.274, 1.465, 1.725], [5.377, 6.972, 6.661], [10.439, 3.906, 0.784], [6.824, 4.543, 6.865], [10.637, 6.288, 7.67], [3.377, 4.743, 7.659], [1.504, 0.825, 5.273], [2.368, 7.346, 7.353], [4.025, 5.523, 1.207], [1.811, 8.048, 10.446], [4.861, 8.485, 4.21], [3.92, 9.423, 7.102], [1.738, 5.184, 9.895], [8.911, 4.445, 8.989], [9.391, 6.78, 0.01], [5.594, 3.376, 2.13], [1.73, 10.255, 2.597], [6.239, 0.873, 0.087], [3.867, 2.827, 10.192], [7.542, 9.057, 0.149], [9.498, 3.73, 6.365], [10.1, 9.054, 5.686], [4.795, 3.283, 4.927], [3.615, 10.325, 10.108], [3.029, 6.11, 4.956], [10.304, 9.965, 0.023]], "Sn": [[2.333, 6.372, 0.7], [0.2, 2.351, 5.657], [2.935, 8.802, 8.856], [1.437, 6.962, 3.707], [0.064, 0.389, 9.066], [7.17, 4.749, 2.48], [8.749, 10.591, 6.5], [2.891, 1.311, 0.241], [5.662, 9.691, 10.397], [1.022, 3.524, 2.225], [1.661, 5.535, 6.673], [8.761, 5.485, 7.235], [0.568, 9.993, 4.271], [3.749, 7.859, 5.829], [6.171, 1.461, 1.96], [3.629, 9.591, 2.876], [7.683, 5.693, 10.172]], "Zn": [[3.716, 1.961, 3.763], [9.047, 2.735, 0.402], [5.043, 4.0, 0.33], [6.504, 8.31, 7.583], [4.144, 4.775, 3.636], [5.11, 6.808, 0.263], [8.674, 2.6, 8.016], [2.478, 3.545, 9.048], [8.913, 8.409, 9.637], [5.982, 10.135, 4.694], [6.444, 5.864, 5.395], [8.442, 0.063, 0.357], [10.543, 5.247, 10.073], [5.226, 5.337, 7.85], [5.709, 0.832, 7.721], [3.094, 0.312, 6.295], [0.206, 8.271, 7.35], [6.156, 7.73, 2.773], [3.659, 3.208, 6.445], [8.943, 7.457, 1.921], [9.482, 4.86, 4.406], [0.846, 9.145, 1.213], [8.583, 8.113, 4.737], [8.615, 1.856, 3.568], [6.629, 2.918, 5.517]]}}, "run_times": ["r²SCAN response to a field in our DFT code, 4 runs (101 to 103 atoms): 27 to 33 s each on one H100."]}